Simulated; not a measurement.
{"formula": "SbS6IF6", "space_group": "P2/c", "property": "Mössbauer parameters", "of": {"nucleus": "121Sb"}, "method": {"name": "r²SCAN+rVV10", "program": "dft", "known_error": "In our tests its isomer shifts missed 16 measured ones by 0.5 mm/s on average, and its quadrupole couplings missed 83 measured ones of various elements, three of them Sb's, by 10% in the median."}, "notes": ["The parameters are for atoms at rest. Velocities are for the γ ray of 37.13 keV. The coupling is eQVzz, for the ground level's tabulated quadrupole moment Q of −543 mb (Stone, IAEA, INDC(NDS)-0833, 2021).", "The isomer shift is against InSb, from the density at the nucleus by a straight line that is fitted to the measured shifts of 16 sites. In our tests that line put InSb itself at +0.47 mm/s, and not at zero. How well it ranks similar crystals hasn't been tested.", "Spin–orbit coupling is left out, which can move the gradients at and beside Sb and I. In our tests it moved some heavy elements' by next to nothing, and Bi's in Bi₂Se₃ by over half.", "The remaining notes are on the crystal's structure and ground state.", "The gap of a halide in r²SCAN+rVV10 is typically 25 to 35% too narrow, by our tests."], "structure": {"cell": {"a": 8.872, "b": 6.664, "c": 11.238, "beta": 119.84}, "sites": [["Sb", "2a", 0, 0, 0], ["S", "4g", 0.2547, 0.44, 0.3862], ["S", "4g", 0.3506, 0.2689, 0.9014], ["S", "4g", 0.4439, 0.2566, 0.3954], ["I", "2f", 0.5, 0.7317, 0.25], ["F", "4g", 0.0672, 0.2321, 0.6127], ["F", "4g", 0.11, 0.0972, 0.4042], ["F", "4g", 0.209, 0.1329, 0.1251]], "relaxed_in": "r²SCAN+rVV10", "starting_structure": "a guess, made by putting other elements into another crystal's structure, and relaxing or resizing it with learned potentials"}, "values": {"sites": {"Sb": {"isomer_shift_mm_per_s": 9.91, "quadrupole_coupling_mm_per_s": 0.6, "Vzz_1e21_V_per_m2": -1.37, "asymmetry": 0.67, "Vzz_axis": "at 44° to its shortest bond (to F)"}}}, "ground_state": {"method": "r²SCAN+rVV10", "program": "dft", "energy_above_hull_meV_per_atom": 7, "magnetic_order": "none"}, "notes_on_the_results": {"notes": ["By Löwdin's projections, Sb's valence shell holds 0.88 s and 1.46 p electrons, of which the p orbital along the axis of Vzz holds 0.49 electrons, and the two across it 0.49 each on average. These counts move charge from anions to cations, so they compare only between sites with like neighbours, and to about 0.03 electron. In our tests an imbalance of under 0.2 electron followed the gradient poorly. In a few test crystals an s electron was worth about −19 mm/s of shift, and a p electron +1."]}, "run_times": {"this_property": ["r²SCAN+rVV10 single point with electric field gradients (28 atoms, 72 k-points): 21 s on 16 vCPUs (AMD EPYC).", "r²SCAN+rVV10 single point (28 atoms, 72 k-points): 14 s on 16 vCPUs (AMD EPYC).", "Together these used 9.3 vCPU-minutes."]}}